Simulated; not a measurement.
{"title": "Mg dissolved in V₂N", "series": ["Guests in V₂N, between the sites", "Guests in V₂N, on the V site", "Mg in conducting nitrides, between the sites", "Mg in conducting nitrides, on a metal's site"], "method": "Plane-wave PAW DFT in our DFT code, in a neutral periodic cell of the ideal crystal, of fixed size, at 0 K, with no zero-point energy or spin–orbit coupling. The learned potential PET-MAD-S 1.6 proposed starting structures, and gives none of the values. r²SCAN relaxed them with quicker settings: a 2×2×2 k-mesh, a smearing of 0.2 eV, coarser grids, larger cores for a host's late metals, and plane waves that fade out around 390 eV. r²SCAN's energies are single points at those structures, on a 6×6×6 mesh (interpolated from a coarser one) with that cutoff at 510 eV and a search for lower electronic and magnetic states, and are extrapolated from a smearing of 0.1 eV to none. PBEsol, RPBE and optB86b-vdW gave single points on the coarse mesh, with spin only where r²SCAN has moments and with those structures stretched to each one's own lattice, and take r²SCAN's correction for the mesh.", "definitions": "A solution energy is that of putting one guest atom in the crystal, and is positive where that costs energy. The guest comes from hexagonal close-packed Mg. A removed host atom goes to a reservoir at either of two limits. Each is where the host meets that pure element (body-centred cubic V; N₂ gas) or, if that comes first, where the other element's vacancies cost nothing. Each method has its own limits, which are named as in r²SCAN. These are outer bounds, which ignore antisites, the host's other compounds and any that the guest would form. A relaxation volume is by how much the defect would swell the crystal at a fixed shape (which the bulk modulus also assumes), from the cell's pressure. The strain energy is roughly what that swelling would take off the solution energy, and hasn't been taken off. A route's highest saddle includes the making of any vacancy, and so is its activation energy in equilibrium, along its easiest direction. Routes and sites that aren't listed aren't compared, and may be lower.", "known_errors": "These solution energies haven't been checked against measurements. Interstitials' barriers in compounds haven't been checked against measurements. In compounds, activation energies were on average 51% off the measured ones, and 9 of 10 were too high. That misses our mark for the values. In tests, a final mesh 1.6 times as dense moved 9 solution energies by 0.03 eV on average (0.9% of their size, and 0.06 eV at most). Cells of twice the size moved 15 solution energies by 0.05 eV on average (1.4% of their size, and 0.19 eV at most). VASP in our DFT code's place moved 9 solution energies by 0.01 eV on average (0.3% of their size, and 0.03 eV at most).", "host": {"name": "V₂N", "structure": "ε-Fe₂N type, a hexagonal metal with half its octahedral holes filled", "space_group": "P-31m (162)", "r²SCAN lattice constants, Å": [4.876, 4.876, 4.515], "r²SCAN bulk modulus, GPa": 287, "supercell": "108 sites, at least 10.75 Å from their images", "formation energy, eV per atom": {"r²SCAN": -1.1, "PBEsol": -1.12, "RPBE": -0.85, "optB86b-vdW": -1.1}, "r²SCAN mean Bader charges, e": {"V": 0.89, "N": -1.79}, "r²SCAN chemical potentials, in eV from the pure elements'": {"V-rich": {"V": 0.0, "N": -3.29}, "N-rich": {"V": -1.64, "N": 0.0}}}, "sites": {"on the V site": {"solution energy, eV": {"against pure V": {"r²SCAN": 1.63, "PBEsol": 1.78, "RPBE": 1.6, "optB86b-vdW": 1.65}, "V-rich": {"r²SCAN": 1.63, "PBEsol": 1.78, "RPBE": 1.6, "optB86b-vdW": 1.65}, "N-rich": {"r²SCAN": -0.01, "PBEsol": 0.09, "RPBE": 0.32, "optB86b-vdW": 0.01}}, "agreement": "r²SCAN, PBEsol, RPBE and optB86b-vdW put its value against pure V from 1.60 to 1.78 eV, a spread of 11% of r²SCAN's value.", "in r²SCAN": {"guest's nearest atoms' distances, Å": {"N": [2.05, 2.06, 2.06]}, "guest's Bader charge, e": 1.64, "guest's Bader volume, Å³": 4.6, "guest's moment, μB": 0.0, "relaxation volume, Å³": 2.9, "those distances in the perfect crystal, Å": {"N": [1.98, 1.98, 1.98]}, "guest's distance from the site, Å": 0.03, "largest move of a host atom, Å": 0.1, "strain energy of the fixed cell, eV": 0.01, "atoms around the guest (x y z from it, Å)": "N -0.85 1.48 1.14; N -0.84 -1.44 -1.21; N 1.67 0.00 -1.21; V -1.64 0.00 2.20; V 0.82 1.42 2.20; V 0.83 -1.44 2.27; V -0.04 -2.82 -0.03; V 2.46 -1.37 -0.03; V 0.81 -1.41 -2.31; V -2.46 -1.41 -0.05; V 2.45 1.42 -0.05; V -2.48 1.42 0.01; V 0.01 2.86 0.01; V -1.64 -0.05 -2.35; V 0.87 1.40 -2.35; N 1.61 -2.80 1.08; N -3.25 0.01 -1.17; N 1.61 2.82 -1.17"}}, "added, as an interstitial": {"solution energy, eV": {"r²SCAN": 6.71, "PBEsol": 6.81, "RPBE": 6.58, "optB86b-vdW": 6.46}, "agreement": "r²SCAN, PBEsol, RPBE and optB86b-vdW put it from 6.46 to 6.81 eV, a spread of 5% of r²SCAN's value.", "in r²SCAN": {"form": "The guest is on a site of V, 0.08 Å from its centre. An atom of V (3.4 Å from the guest) lies off the sites, 2.18 Å from an atom of N.", "guest's nearest atoms' distances, Å": {"N": [2.06, 2.06, 2.09]}, "guest's Bader charge, e": 1.64, "guest's Bader volume, Å³": 4.7, "guest's moment, μB": 0.0, "relaxation volume, Å³": 16.3, "atoms around the guest (x y z from it, Å)": "N 0.70 -1.41 1.34; N 0.78 1.57 -1.09; N -1.69 0.07 1.22; V 1.42 0.24 -2.33; V -0.90 1.49 -2.16; V -0.89 -1.39 -2.26; V -0.08 -2.81 0.10; V -2.50 -1.31 0.05; V 2.41 1.53 0.02; V -0.88 -1.34 2.37; V 1.62 0.00 2.39; V -2.49 1.49 0.09; V -0.07 2.92 0.02; V -0.90 1.45 2.38; V 2.37 -1.77 0.52; N -1.67 -2.74 -1.05; N 3.19 0.02 1.12; V 3.21 -0.51 -1.06", "strain energy of the fixed cell, eV": 0.21}}}, "compared": {"V-rich": {"lowest of these sites": {"r²SCAN": "V site", "PBEsol": "V site", "RPBE": "V site", "optB86b-vdW": "V site"}, "each route's highest saddle over the guest on its lowest site, eV": {"as an interstitial": {"r²SCAN": 6.2, "PBEsol": 5.91, "RPBE": 5.95, "optB86b-vdW": 5.76}, "by V vacancies": {"r²SCAN": 5.25, "PBEsol": 5.58, "RPBE": 4.86, "optB86b-vdW": 5.32}}, "lowest of these routes": {"r²SCAN": "by V vacancies", "PBEsol": "by V vacancies", "RPBE": "by V vacancies", "optB86b-vdW": "by V vacancies"}}, "N-rich": {"lowest of these sites": {"r²SCAN": "V site", "PBEsol": "V site", "RPBE": "V site", "optB86b-vdW": "V site"}, "each route's highest saddle over the guest on its lowest site, eV": {"as an interstitial": {"r²SCAN": 7.84, "PBEsol": 7.6, "RPBE": 7.22, "optB86b-vdW": 7.41}, "by V vacancies": {"r²SCAN": 3.61, "PBEsol": 3.89, "RPBE": 3.59, "optB86b-vdW": 3.68}}, "lowest of these routes": {"r²SCAN": "by V vacancies", "PBEsol": "by V vacancies", "RPBE": "by V vacancies", "optB86b-vdW": "by V vacancies"}}}, "run_times": ["r²SCAN relaxation of the perfect supercell, in our DFT code (108 atoms): 55 s on 16 vCPUs (AMD EPYC).", "r²SCAN single points at the full cutoff, on the fine mesh with a search for lower electronic states, and on the coarse mesh, in our DFT code (108 atoms): 657 s on 16 vCPUs (AMD EPYC).", "single points in PBEsol, RPBE, optB86b-vdW, in our DFT code (108 atoms): 103 s on 8 vCPUs (AMD EPYC).", "relaxations of a reference crystal or molecule in each functional, in our DFT code, 8 runs (1 to 9 atoms): 6 to 49 s each on 8 vCPUs (AMD EPYC).", "a search for single sites' forms with the learned potential PET-MAD-S 1.6, which only proposes structures (108 atoms): 80 s on 4 vCPUs (AMD EPYC).", "r²SCAN relaxations of one site, in our DFT code (108 atoms): 89 s on 8 vCPUs (AMD EPYC 9755).", "r²SCAN single points at the full cutoff, on the fine mesh with a search for lower electronic states, and on the coarse mesh, in our DFT code, 7 runs (108 to 109 atoms): 37 to 48 s each on one H100.", "single points in PBEsol, RPBE, optB86b-vdW, in our DFT code, 2 runs (108 to 109 atoms): 10 to 38 s each on one H100.", "a search for forms and paths with the learned potential PET-MAD-S 1.6, which only proposes structures (109 atoms): 3,702 s on 8 vCPUs (AMD EPYC).", "a stretch of the search for the lowest path, which is many r²SCAN relaxations and elastic bands, in our DFT code (109 atoms): 755 s on one H100."]}